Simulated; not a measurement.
{"formula": "Ni2Mn3Fe(PO4)6", "space_group": "P1", "property": "band gap and magnetic moments under pressure", "method": {"name": "r²SCAN+U (U = 2.4 eV on Ni, 1.7 eV on Mn and 2.5 eV on Fe), from cells of slightly less and more volume with the shape and atoms relaxed, at 0 K", "program": "dft", "known_error": "In our tests of r²SCAN on nine mostly stiff crystals without moments, the gap's dE/d ln V was on average 1.0 eV from the measured one and its dE/dP 7 meV per GPa, though a soft crystal's error per GPa can be many times that, and those tests say nothing of a magnet's slopes."}, "notes": ["The remaining notes are on the crystal's structure and ground state.", "In our tests on oxides, the gap in r²SCAN with a U missed measured ones by 0.5 eV on average, and was about as often too wide as too narrow.", "r²SCAN+U can choose the wrong magnetic order, or give one to a crystal that really has none.", "With a U, an order of the d orbitals can distort a crystal far more than it really does."], "caution": "The crystal's structure or ground state is in some doubt; see the notes after the results.", "values": {"gap_slope_with_pressure_meV_per_GPa": null, "gap_slope_with_log_volume_eV": null, "least_direct_gap_slope_with_log_volume_eV": null, "log_moment_slope_with_log_volume": null, "hydrostatic_bulk_modulus_GPa": null}, "structure": {"cell": {"a": 8.269, "b": 8.319, "c": 8.399, "alpha": 60.49, "beta": 61.16, "gamma": 61.3}, "sites": [["Ni", "1a", 0, 0, 0], ["Ni", "1a", 0.4984, 0.4989, 0.503], ["Mn", "1a", 0.1348, 0.1431, 0.1468], ["Mn", "1a", 0.6397, 0.643, 0.6435], ["Mn", "1a", 0.8559, 0.8581, 0.8618], ["Fe", "1a", 0.3561, 0.3556, 0.3601], ["P", "1a", 0.0389, 0.7522, 0.4666], ["P", "1a", 0.2482, 0.5439, 0.9581], ["P", "1a", 0.4592, 0.0366, 0.7506], ["P", "1a", 0.5429, 0.9537, 0.251], ["P", "1a", 0.748, 0.4614, 0.0411], ["P", "1a", 0.9473, 0.2515, 0.5517], ["O", "1a", 0.0467, 0.9184, 0.2667], ["O", "1a", 0.0833, 0.7454, 0.9382], ["O", "1a", 0.1104, 0.3106, 0.5176], ["O", "1a", 0.1917, 0.3785, 0.9924], ["O", "1a", 0.2387, 0.5938, 0.4517], ["O", "1a", 0.2603, 0.0422, 0.9061], ["O", "1a", 0.3072, 0.5132, 0.1169], ["O", "1a", 0.3804, 0.9842, 0.1944], ["O", "1a", 0.4094, 0.5669, 0.7561], ["O", "1a", 0.4519, 0.2381, 0.5911], ["O", "1a", 0.5093, 0.8834, 0.6693], ["O", "1a", 0.513, 0.1152, 0.3061], ["O", "1a", 0.5632, 0.7511, 0.4172], ["O", "1a", 0.5899, 0.4503, 0.2394], ["O", "1a", 0.6157, 0.989, 0.8294], ["O", "1a", 0.6735, 0.5089, 0.8834], ["O", "1a", 0.7449, 0.4149, 0.5764], ["O", "1a", 0.7457, 0.932, 0.0882], ["O", "1a", 0.8269, 0.6164, 0.9966], ["O", "1a", 0.8814, 0.6787, 0.5053], ["O", "1a", 0.9091, 0.2615, 0.0497], ["O", "1a", 0.9307, 0.0851, 0.7539], ["O", "1a", 0.9705, 0.1964, 0.3958], ["O", "1a", 0.9942, 0.8223, 0.6248]], "relaxed_in": "r²SCAN+U (U = 2.4 eV on Ni, 1.7 eV on Mn and 2.5 eV on Fe)", "starting_structure": "a calculated one from the Materials Project"}, "ground_state": {"method": "r²SCAN+U", "program": "dft", "energy_above_hull_meV_per_atom": 31, "band_gap_eV": 0.75, "magnetic_order": "ferrimagnetic", "kind_of_order_is_decided_in_this_method": false}, "notes_on_the_results": {"notes": ["Under pressure the cell has a strain that costs next to nothing, so no slope is given.", "The remaining notes are on the crystal's structure and ground state.", "The crystal's relaxation began in space group R3 with 36 atoms in the primitive cell, and didn't keep that symmetry.", "The magnetic order is undecided, since the lowest states are too close to rank with confidence."]}, "run_times": {"this_property": ["r²SCAN+U relaxation in a fixed cell, 7 runs (36 atoms, 5×5×5 k-mesh, spin-polarised): from 4.5 min (2 steps) to 9.9 min (10 steps) on 16 vCPUs, summing to 56 min."]}}